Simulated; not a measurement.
{"series": "Core levels after adsorption of OH on amorphous SiO₂", "what_changes": "how the surface is ended", "about": "These values are gathered from the members' own records, and the series may have further members that aren't given here. A pair of members is compared in the methods that have both. The methods disagree on it if two put it in opposite orders, each by more than any stated margin, and it's otherwise too close to tell if one is within that margin. Signs are counted likewise. A percentage is null where the mean size is within the margin. Agreement between methods doesn't show that they're right.", "quantities": [{"quantity": "O 1s binding energy from the clean face's vacuum level, in eV", "methods_and_checks": ["Plane-wave PAW DFT in VASP 6.6.1, as the difference of total energies with and without a core hole, corrected on a surface for the hole's periodic images. Each functional takes the same structure, which r²SCAN+rVV10 in our DFT code relaxed, mostly from a learned potential's proposal. Each element's binding energies are tied to one measured line, so the functionals' agreement on their size shows little, and it's their changes between members that test them. The runs have a frozen core, and on our test molecules r²SCAN's 2p shifts of Al, Si, P and S were on average 6 to 7% larger than all-electron PySCF's, by up to 0.6 eV, and some metals' were off by as large a share or more. A small shift whose initial- and final-state parts nearly cancel can be off by a larger one. A member with unlike atoms of an element gives the sort that its note names. Unless the quantity names an element, that atom can be of another element from one member to the next, as the one that binds comes first. Outside metals each face has its own zero, its vacuum level, so a change of binding energy between faces includes that of their potentials, and spectra wouldn't show it as it stands. Members can differ in their site and coverage, and their own records have the known errors."], "members": [{"member": "amorphous SiO₂ with 4.1 Si–CH₃ per nm²", "note": "1s of O in OH, bonded to H, and to Si of the surface; its sort is unchecked against measurements", "r²SCAN": 537.39, "HSE06": 537.37, "PBEsol": 537.36}, {"member": "amorphous SiO₂ with 4.1 OH per nm²", "note": "1s of O in OH, bonded to H, and to Si of the surface; its sort is unchecked against measurements", "r²SCAN": 537.8, "HSE06": 537.81, "PBEsol": 537.75}], "agreement": {"margin": 0.1, "all methods": {"on_each_member's_sign": {"agree": 2, "disagree": 0}, "on_each_pair's_order": {"agree": 1, "disagree": 0}}, "HSE06 against r²SCAN": {"on_each_member's_sign": {"agree": 2, "disagree": 0}, "on_each_pair's_order": {"agree": 1, "disagree": 0}, "mean_difference": -0.005, "mean_absolute_difference_as_percent_of_the_mean_size": 0.0, "mean_absolute_difference_in_changes_between_members_as_percent_of_their_mean_size": 7.3}, "PBEsol against r²SCAN": {"on_each_member's_sign": {"agree": 2, "disagree": 0}, "on_each_pair's_order": {"agree": 1, "disagree": 0}, "mean_difference": -0.04, "mean_absolute_difference_as_percent_of_the_mean_size": 0.0, "mean_absolute_difference_in_changes_between_members_as_percent_of_their_mean_size": 4.9}}}, {"quantity": "shift from the substrate's own line, of a surface atom that the species has changed, in eV", "methods_and_checks": ["Plane-wave PAW DFT in VASP 6.6.1, as the difference of total energies with and without a core hole, corrected on a surface for the hole's periodic images. Each functional takes the same structure, which r²SCAN+rVV10 in our DFT code relaxed, mostly from a learned potential's proposal. Each element's binding energies are tied to one measured line, so the functionals' agreement on their size shows little, and it's their changes between members that test them. The runs have a frozen core, and on our test molecules r²SCAN's 2p shifts of Al, Si, P and S were on average 6 to 7% larger than all-electron PySCF's, by up to 0.6 eV, and some metals' were off by as large a share or more. A small shift whose initial- and final-state parts nearly cancel can be off by a larger one. A member with unlike atoms of an element gives the sort that its note names. Unless the quantity names an element, that atom can be of another element from one member to the next, as the one that binds comes first. Outside metals each face has its own zero, its vacuum level, so a change of binding energy between faces includes that of their potentials, and spectra wouldn't show it as it stands. Members can differ in their site and coverage, and their own records have the known errors."], "members": [{"member": "amorphous SiO₂ with 4.1 Si–CH₃ per nm²", "note": "2p3/2 of surface Si bonded to 2 O and C, and to O of the species; its sort is unchecked against measurements", "r²SCAN": -0.91, "HSE06": -0.9, "PBEsol": -0.82}, {"member": "amorphous SiO₂ with 4.1 OH per nm²", "note": "2p3/2 of surface Si bonded to 3 O, and to O of the species; its sort is unchecked against measurements", "r²SCAN": -0.58, "HSE06": -0.57, "PBEsol": -0.57}], "agreement": {"margin": 0.1, "all methods": {"on_each_member's_sign": {"agree": 2, "disagree": 0}, "on_each_pair's_order": {"agree": 1, "disagree": 0}}, "HSE06 against r²SCAN": {"on_each_member's_sign": {"agree": 2, "disagree": 0}, "on_each_pair's_order": {"agree": 1, "disagree": 0}, "mean_difference": 0.01, "mean_absolute_difference_as_percent_of_the_mean_size": 1.3, "mean_absolute_difference_in_changes_between_members_as_percent_of_their_mean_size": 0.0}, "PBEsol against r²SCAN": {"on_each_member's_sign": {"agree": 2, "disagree": 0}, "on_each_pair's_order": {"agree": 1, "disagree": 0}, "mean_difference": 0.05, "mean_absolute_difference_as_percent_of_the_mean_size": 6.7, "mean_absolute_difference_in_changes_between_members_as_percent_of_their_mean_size": 24.2}}}]}